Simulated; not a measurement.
{"formula": "Ti2ReB2", "space_group": "P4/mbm", "property": "orbital make-up of the electronic states", "method": {"name": "r²SCAN, with Löwdin's projections of the states", "program": "our DFT code", "known_error": "In our tests on 61 crystals, our DFT code and VASP agreed within 0.05 eV on a centre and 1 point on a share nine times in ten, but another choice of orbitals often changes a share by 10 to 60% of itself, and typically moves a centre by 0.1 eV, or by 0.3 for an early metal's d and 0.7 for a metal's p."}, "notes": ["Our DFT code projects the states on free atoms' orbitals, made orthogonal by Löwdin's method, and our own script averages over energy, so counts and shares are approximate.", "A shell's centre is the mean energy of the middle 80% of its filled states, over all its element's atoms, and its marks are the means around their 10% and 90% points. Its count includes its share of the bonds, so a formally empty shell has one too.", "Energies are from the Fermi level, and states are counted down to −12 eV, or −17 for Ti 3d and B 2p. A shell may have gaps between its marks, so its centre is a mean and needn't be a level. Weight in a distant band can pull a mark far out, and the centre too.", "Densities of states are of both spins, and are converged to about 5%, except beside narrow peaks and in dips. Those at the Fermi level are averaged over about 0.1 eV, so beside a steep edge they take in its tail.", "The rest of the states lies in shells that aren't named, such as most elements' outer s, or in no orbital, as between the atoms. Most metals' empty p shells aren't projected on, so their neighbours' counts and shares take in part of that weight.", "These states are calculated without spin–orbit coupling, which would split Re 5d."], "values": {"filled_shells": {"Ti 3d": {"electrons_per_atom": 2.8, "centre_eV": -2.37, "lower_mark_eV": -5.8, "upper_mark_eV": -0.7}, "Re 5d": {"electrons_per_atom": 5.9, "centre_eV": -2.62, "lower_mark_eV": -5.1, "upper_mark_eV": -1.0}, "B 2p": {"electrons_per_atom": 2.7, "centre_eV": -3.36, "lower_mark_eV": -6.8, "upper_mark_eV": -1.2}}, "states_at_the_fermi_level_per_eV_per_atom": 0.21, "mean_states_per_eV_per_atom_in_ranges_from_the_fermi_level": {"−1.5 to 0 eV": 0.56, "−0.3 to 0 eV": 0.24, "0 to 0.3 eV": 0.26, "0 to 1.5 eV": 0.28}, "shares_at_the_fermi_level_percent": {"Ti 3d": 52, "Re 5d": 24, "B 2p": 16, "the rest": 7}, "states_at_the_fermi_level_per_eV_per_atom_of_its_element": {"Ti 3d": 0.28, "Re 5d": 0.25, "B 2p": 0.083}}, "structure": {"cell": {"a": 5.927, "c": 3.166}, "sites": [["Ti", "4g", 0.1804, 0.6804, 0], ["Re", "2b", 0, 0, 0.5], ["B", "4h", 0.3916, 0.8916, 0.5]], "relaxed_in": "r²SCAN", "starting_structure": "a measured one from the Crystallography Open Database"}, "ground_state": {"method": "r²SCAN", "program": "our DFT code", "energy_above_hull_meV_per_atom": 0, "magnetic_order": "none"}, "notes_on_the_results": {"notes": ["Within 1.5 eV of the Fermi level the density of states, per eV and atom and averaged over about 0.1 eV, is highest (1.00) at −1.30 eV. Within 1.5 eV of the Fermi level it is lowest (0.12) at +0.90 eV."]}, "run_times": {"this_property": ["Our DFT code, r²SCAN single point with density of states (10 atoms, 396 k-points, 2,541-point k-mesh for the density of states): 16 s on 16 vCPUs (AMD EPYC)."]}}